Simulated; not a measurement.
{"formula": "Zn4Se3S", "space_group": "P-43m", "property": "lattice thermal conductivity", "of": {"temperature_K": 300}, "method": {"name": "the phonons' Boltzmann equation with three-phonon, four-phonon and isotope scattering, and wave-like tunnelling between branches, on forces from r²SCAN", "program": "The DFT code, phono3py 4.13 and FourPhonon 1.3, with our own scripts for the force constants", "known_error": "In our test of r²SCAN near 300 K on 44 crystals that are bonded in three dimensions, it lay typically 13% above single crystals' measured values and 50% above polycrystals', and one in ten was off by a factor of 2."}, "notes": ["The conductivity is the ordered model's. Scattering by disorder is left out, so the disordered alloy's may be several times lower, above all where it mixes unlike masses.", "The conductivity is a mean over directions, for the perfect lattice as it is at 0 K, whether or not that survives to this temperature.", "The force constants were fitted to the forces in 78 randomly displaced supercells, with Born charges found by perturbation theory with r²SCAN.", "The strongest bonds set the cubic forces' share, which says little of a loosely held atom.", "The carriers' medians are weighted by the heat that each mode carries, and that of the free path needn't be the product of the other two. These medians follow whichever modes still carry the heat, so more scattering can raise them.", "Branches are counted from the lowest at each wavevector.", "The phonons' mesh has 1,331 wavevectors, and a listed mode's share of the heat is that of all its equivalent wavevectors together. The modes nearest Γ also stand for the longer waves that the mesh misses, so their shares, and those of the lowest frequencies, depend on the mesh.", "Tunnelling between branches is in the conductivity, and is left out of the shares of the heat and of the medians. Tunnelling isn't calculated again for any figure in grains, with one isotope or without four-phonon scattering.", "The grains' walls are taken to scatter every phonon.", "Wavevectors q are in the reciprocal axes of the conventional cell.", "The remaining notes are on the crystal's structure and ground state.", "The gap in r²SCAN is typically 20 to 30% too narrow, by our tests."], "values": {"conductivity_W_per_m_K": 17, "isotopically_pure_conductivity_W_per_m_K": 18, "conductivity_in_100_nm_grains_W_per_m_K": 6.5, "lattice_thermal_diffusivity_mm2_per_s": 9.6, "isochoric_heat_capacity_MJ_per_m3_K": 1.77, "heat_carriers": {"median_free_path_nm": 260, "median_speed_km_per_s": 2.5, "median_lifetime_ps": 93, "percent_of_heat_capacity_that_carries_half_the_heat": 0.73}, "frequency_below_which_heat_is_carried_cm-1": {"50%": 38, "90%": 89}, "percent_of_heat_by_frequency_cm-1": {"0 to 20": 10, "20 to 40": 41, "40 to 60": 24, "60 to 80": 11, "80 to 100": 6, "100 to 120": 3, "over 120": 5}, "percent_of_heat_by_branch": {"1": 31, "2": 22, "3": 30, "4": 1, "5": 1, "6": 2, "7 to 24": 13}, "modes_that_carry_the_most_heat": [{"branch": 3, "at": "q = (1/11, 0, 0)", "equivalent_wavevectors": 6, "frequency_cm-1": 23, "speed_km_per_s": 4.3, "lifetime_ps": 520, "percent_of_heat": 11.3}, {"branch": 3, "at": "q = (1/11, 1/11, 0)", "equivalent_wavevectors": 12, "frequency_cm-1": 36, "speed_km_per_s": 4.6, "lifetime_ps": 180, "percent_of_heat": 7.4}, {"branch": 1, "at": "q = (2/11, 1/11, 0)", "equivalent_wavevectors": 24, "frequency_cm-1": 26, "speed_km_per_s": 2.6, "lifetime_ps": 200, "percent_of_heat": 4.4}, {"branch": 3, "at": "q = (2/11, 1/11, 0)", "equivalent_wavevectors": 24, "frequency_cm-1": 55, "speed_km_per_s": 4.3, "lifetime_ps": 64, "percent_of_heat": 3.6}, {"branch": 1, "at": "q = (1/11, 0, 0)", "equivalent_wavevectors": 6, "frequency_cm-1": 15, "speed_km_per_s": 2.8, "lifetime_ps": 380, "percent_of_heat": 3.4}, {"branch": 2, "at": "q = (1/11, 0, 0)", "equivalent_wavevectors": 6, "frequency_cm-1": 15, "speed_km_per_s": 2.8, "lifetime_ps": 380, "percent_of_heat": 3.4}, {"branch": 1, "at": "q = (1/11, 1/11, 0)", "equivalent_wavevectors": 12, "frequency_cm-1": 14, "speed_km_per_s": 1.9, "lifetime_ps": 450, "percent_of_heat": 3.3}, {"branch": 1, "at": "q = (2/11, 1/11, 1/11)", "equivalent_wavevectors": 24, "frequency_cm-1": 29, "speed_km_per_s": 2.4, "lifetime_ps": 150, "percent_of_heat": 2.5}], "heat_capacity_weighted_anharmonic_linewidth_percent_of_frequency": 1.3, "cubic_forces_at_classical_thermal_displacements_percent_of_harmonic": 20, "four_phonon_percent_of_heat_carrying_phonons_scattering": 14, "tunnelling_percent_of_conductivity": 2}, "structure": {"cell": {"a": 5.597}, "sites": [["Zn", "4e", 0.2436, 0.2436, 0.2436], ["Se", "3c", 0, 0.5, 0.5], ["S", "1a", 0, 0, 0]], "relaxed_in": "r²SCAN", "starting_structure": "an ordered model of a disordered alloy, made by putting other elements into a structure from the Materials Project or the Crystallography Open Database and relaxing it with the learned potential PET-OMat"}, "ground_state": {"method": "r²SCAN", "program": "dft", "energy_above_hull_meV_per_atom": 7, "magnetic_order": "none"}, "notes_on_the_results": {"notes": ["The conductivity would be 18% higher without four-phonon scattering, and 1% lower in the relaxation-time approximation.", "Our own correction for the longest sound waves, which phono3py's mesh samples poorly, gives 14% of the conductivity.", "A separate calculation of its harmonic spectrum, by frozen waves, found no imaginary mode at its own wavevectors."]}, "run_times": {"this_property": ["Drawing of randomly displaced supercells: 1 s on 4 vCPUs (Intel Xeon).", "r²SCAN single point, 30 runs: from 9 s (40 atoms, 2×2×2 k-mesh) to 22 s (40 atoms, 18 k-points) on 16 vCPUs (AMD EPYC), summing to 6.1 min.", "r²SCAN single point, 52 runs: from 11 s (40 atoms, 4 k-points) to 46 s (32 atoms, 12 k-points) on 4 vCPUs, summing to 20 min.", "r²SCAN DFPT permittivity and Born charges with their ground state (8 atoms, 5×5×5 k-mesh, 5×5×5 k-mesh for the density and further k-points of its own for the field's response): 40 s on 4 vCPUs (Intel Xeon).", "phono3py and FourPhonon, phonon Boltzmann transport with three-phonon scattering and randomly sampled four-phonon processes, after a fit of force constants to given forces (8 atoms, 1,331 three-phonon q-points): 61 s on 16 vCPUs (Intel Xeon).", "Together these used 3.3 vCPU-hours."]}}